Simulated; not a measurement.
{"formula": "Ag3Sn", "space_group": "Pmmn", "property": "dilute substitutional solute", "of": {"solute": "Cu"}, "method": {"name": "r²SCAN supercell, relaxed in a fixed cell and corrected for its strain", "program": "dft", "known_error": "In pure non-magnetic metals, plain r²SCAN missed 22 measured heats of solution by 0.13 eV on average and up to 0.5, 32 changes of volume by 0.6 Å³ and up to 3.8, with transition metals' the worst, and 18 bindings with a vacancy by 0.07 eV and up to 0.2, and all three heats at saturation were 0.3 to 0.7 eV too high; no compound was checked."}, "notes": ["One atom of Cu took the place of one of Ag or Sn in a supercell of 48 atoms that repeats every 9.3 Å, and the atoms were relaxed in the fixed cell. Each of three unlike sites was calculated.", "No site between the atoms was calculated. Each relaxation kept its starting symmetry, so a lower form with less would have been missed. Zero-point motion and the entropy of vibrations are left out.", "An element's sites are numbered in the order in which the structure lists them.", "The values leave out spin–orbit coupling.", "The remaining notes are on the crystal's structure and ground state.", "r²SCAN puts grey tin, the reference for Sn, about 0.1 eV per atom too far below white tin, the metal (against the real difference in Mehl et al., arXiv:2010.07168). So a metal's formation energy can be about 0.1 eV too high for each Sn atom, as our fit to measured intermetallics also finds, with a wide scatter. That changes its energy above the hull only where elemental Sn is a competing phase."], "structure": {"origin_choice": 2, "cell": {"a": 4.801, "b": 6.005, "c": 5.219}, "sites": [["Ag", "2a", 0.25, 0.25, 0.1731], ["Ag", "4e", 0.25, 0.0004, 0.6623], ["Sn", "2b", 0.25, 0.75, 0.1679]], "relaxed_in": "r²SCAN", "starting_structure": "a measured one from the Crystallography Open Database"}, "values": {"replaces": "Ag", "site": ["Ag", "4e", 0.25, 0.0004, 0.6623], "heat_of_solution_from_its_element_eV": 0.34, "chemical_potential_of_the_replaced_atom_for_that_heat_from_its_element_eV": 0.0, "heat_of_solution_at_saturation_eV": 0.34, "change_of_volume_Å3_per_solute_atom": -5.8}, "ground_state": {"method": "r²SCAN", "program": "dft", "energy_above_hull_meV_per_atom": 19, "magnetic_order": "none"}, "notes_on_the_results": {"notes": ["Its heat of solution on Ag2 is 0.34 eV, counted from fcc Cu (space group Fm-3m). That is for the growth of the host that favours the solute most, with a chemical potential, counted from the element at 0 K, of 0.00 eV for Ag, in equilibrium with elemental Sn. It would be 0.35 eV on Ag1 and 0.53 eV on Sn, in the growth that favours each. None of the compounds of Cu that were calculated would form first in that growth, so the heat at saturation is the same. The higher that is, the less dissolves.", "Relaxing moves the nearest atoms: 8 Ag by 0.03 Å inwards on average; 4 Sn by 0.08 Å inwards on average. By the cell's stress and the host's bulk modulus, each atom of Cu would shrink the crystal by 5.8 Å³, or 31% of a mean atom's volume. The Cu has next to no moment."]}, "run_times": {"this_property": ["Choice of a supercell: 3 s on 16 vCPUs (Intel Xeon).", "r²SCAN single point, 10 runs: from 12 s (8 atoms, 1,134 k-points) to 4.6 min (48 atoms, 189 k-points) on 16 vCPUs (AMD EPYC), summing to 18 min.", "r²SCAN relaxation in a fixed cell, 6 runs (48 atoms, 18 k-points): from 40 s (3 steps) to 74 s (5 steps) on 16 vCPUs (AMD EPYC), summing to 5.2 min.", "Together these used 6.3 vCPU-hours.", "Its runs, timed or not, include those on the perfect crystal, but not any shared ones behind its elements' energies and its competing phases."]}}